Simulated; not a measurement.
{"formula": "KGaF4", "space_group": "Cmcm", "property": "effective masses", "method": {"name": "r²SCAN without spin–orbit coupling or phonons, as the bare bands' conductivity masses, averaged over each edge's carriers at 300 K", "program": "The DFT code and BoltzTraP2 26.3.1", "known_error": "We have no test on bands as narrow as its holes', whose masses depend strongly on the functional, and whose real carriers often hop as small polarons, while in our tests the electrons' masses of 12 semiconductors were 8% off HSE06's."}, "notes": ["A carrier's mass is the harmonic mean over directions.", "The distance to the next band is the least at one k-point, among the states within 0.1 eV of the edge.", "Values are capped at 50 mₑ. A heavier mass is only rough, and the interpolation's noise can make it far too light.", "Coordinates of k are in the reciprocal axes of the conventional cell.", "The remaining notes are on the crystal's structure and ground state.", "The gap of a halide in r²SCAN is typically 25 to 35% too narrow, by our tests."], "structure": {"cell": {"a": 3.873, "b": 12.07, "c": 7.532}, "sites": [["K", "4c", 0, 0.2718, 0.25], ["Ga", "4a", 0, 0, 0], ["F", "4b", 0, 0.5, 0], ["F", "4c", 0, 0.0368, 0.25], ["F", "8f", 0, 0.1485, 0.548]], "relaxed_in": "r²SCAN", "starting_structure": "a calculated one from the Open Quantum Materials Database"}, "values": {"electron_mass_mₑ": 0.59, "electron_masses_by_direction_mₑ": {"along a": 0.53, "along c": 0.56, "along b": 0.72}, "electron_density_of_states_mass_mₑ": 0.59, "effective_density_of_conduction_states_at_300_K_per_cm3": 1.1e+19, "conduction_bottom_at": "Γ", "distance_to_the_next_conduction_band_eV": 2.46, "hole_mass_mₑ": 7.2, "hole_masses_by_direction_mₑ": {"along a": 2.8, "along b": 20, "along c": "over 50"}, "hole_density_of_states_mass_mₑ": 16, "effective_density_of_valence_states_at_300_K_per_cm3": 1.5e+21, "valence_top_at": "zone-boundary point k = (0.5, 0.5, 0)", "distance_to_the_next_valence_band_eV": 0.0}, "ground_state": {"method": "r²SCAN", "program": "dft", "energy_above_hull_meV_per_atom": 0, "magnetic_order": "none"}, "notes_on_the_results": {"notes": ["Holes, whose edge lies at the zone-boundary point k = (0.5, 0.5, 0): 2.83 mₑ along a, 20.5 along b and 70 along c, with a harmonic mean of 7.21. Their density-of-states mass, with all bands and valleys, is 15.6 mₑ. At the edge's own wavevector, the next band lies 0.04 eV lower. Among the states within 0.1 eV of the edge, that vertical distance falls to zero."]}, "run_times": {"this_property": ["r²SCAN single point with band energies, 2 runs (12 atoms, 48 k-points): 18 s (bands at 66 k-points) and 27 s (bands at 97 k-points) on 4 vCPUs (Intel Xeon).", "r²SCAN single point with band energies, 3 runs (12 atoms, 48 k-points): from 12 s (bands at 320 k-points) to 17 s (bands at 286 k-points) on 16 vCPUs (Intel Xeon), summing to 45 s.", "BoltzTraP2, band interpolation and Boltzmann transport (12 atoms, 9 bands, 409 irreducible k-points): 6 s on 4 vCPUs (AMD EPYC).", "Together these used 15 vCPU-minutes."]}}